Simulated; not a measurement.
{"formula": "Mg4Pd5Zn", "space_group": "P4/mmm", "property": "orbital make-up of the electronic states", "method": {"name": "r²SCAN, with Löwdin's projections of the states", "program": "our DFT code", "known_error": "In our tests on 61 crystals, our DFT code and VASP agreed within 0.05 eV on a centre and 1 point on a share nine times in ten, but another choice of orbitals often changes a share by 10 to 60% of itself, and typically moves a centre by 0.1 eV, or by 0.3 for an early metal's d and 0.7 for a metal's p."}, "notes": ["Our DFT code projects the states on free atoms' orbitals, made orthogonal by Löwdin's method, and our own script averages over energy, so counts and shares are approximate.", "A shell's centre is the mean energy of the middle 80% of its filled states, over all its element's atoms, and its marks are the means around their 10% and 90% points. Its count includes its share of the bonds, so a formally empty shell has one too.", "In our tests against measurement (in arXiv:1505.05245 and arXiv:2007.11150), r²SCAN put the d states of Zn and Cd 1.6 to 3.2 eV too high.", "Energies are from the Fermi level, and states are counted down to −12 eV, or −17 for Zn 3d. A shell may have gaps between its marks, so its centre is a mean and needn't be a level. Weight in a distant band can pull a mark far out, and the centre too.", "Densities of states are of both spins, and are converged to about 5%, except beside narrow peaks and in dips. Those at the Fermi level are averaged over about 0.1 eV, so beside a steep edge they take in its tail."], "caution": "Some of these results are doubtful; see the notes after them.", "structure": {"cell": {"a": 3.023, "c": 16.76}, "sites": [["Mg", "2g", 0, 0, 0.1021], ["Mg", "2g", 0, 0, 0.3059], ["Pd", "1c", 0.5, 0.5, 0], ["Pd", "2h", 0.5, 0.5, 0.2044], ["Pd", "2h", 0.5, 0.5, 0.4087], ["Zn", "1b", 0, 0, 0.5]], "relaxed_in": "r²SCAN", "starting_structure": "a calculated one from the Alexandria database"}, "values": {"filled_shells": {"Pd 4d": {"electrons_per_atom": 9.6, "centre_eV": -3.32, "lower_mark_eV": -4.7, "upper_mark_eV": -2.2}, "Zn 3d": {"electrons_per_atom": 10.0, "centre_eV": -7.45, "lower_mark_eV": -7.7, "upper_mark_eV": -6.6}}, "states_at_the_fermi_level_per_eV_per_atom": 0.3, "mean_states_per_eV_per_atom_in_ranges_from_the_fermi_level": {"−1.5 to 0 eV": 0.25, "−0.3 to 0 eV": 0.24, "0 to 0.3 eV": 0.34, "0 to 1.5 eV": 0.31}, "shares_at_the_fermi_level_percent": {"Pd 4d": 24, "the rest": 75}, "states_at_the_fermi_level_per_eV_per_atom_of_its_element": {"Pd 4d": 0.14, "Zn 3d": 0.007}}, "ground_state": {"method": "r²SCAN", "program": "our DFT code", "energy_above_hull_meV_per_atom": 4, "magnetic_order": "none"}, "notes_on_the_results": {"notes": ["Within 1.5 eV of the Fermi level the density of states, per eV and atom and averaged over about 0.1 eV, is highest (0.37) at +0.30 eV. Within 1.5 eV of the Fermi level it is lowest (0.22) at −0.40 eV.", "The rest of the states lies in shells that aren't named, such as most elements' outer s, or in no orbital, as between the atoms. At the Fermi level it is so large that the named shells are a poor description. Most metals' empty p shells aren't projected on, so their neighbours' counts and shares take in part of that weight."]}, "run_times": {"this_property": ["Our DFT code, r²SCAN single point with density of states (10 atoms, 432 k-points, 1,936-point k-mesh for the density of states): 13 s on 16 vCPUs (AMD EPYC)."]}}